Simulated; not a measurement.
{"formula": "NiCr15O24", "space_group": "R3", "property": "Bader charges", "method": {"name": "r²SCAN+U (U = 2.4 eV on Ni and 1 eV on Cr), with Bader's analysis of the density", "program": "our DFT code", "known_error": "In our tests on over 100 crystals, our DFT code's and VASP's mean charges of an element differed by 0.01 e in the median, and by about 0.3 e at most, in perchlorates, where our DFT code's match a calculation with all the electrons."}, "notes": ["A Bader charge is not an oxidation state: in a salt it's usually smaller, and in an alloy it also counts how the atoms share the space.", "Our own script averages the atoms' charges, and gives any maximum of the density on a bond between two like atoms of a non-metal or metalloid to those atoms.", "Electrons between the atoms, as in an electride, count as an atom's unless the density has a maximum there.", "The remaining notes are on the crystal's structure and ground state.", "r²SCAN+U can choose the wrong magnetic order, or give one to a crystal that really has none."], "caution": "The crystal's structure or ground state is in some doubt; see the notes after the results.", "values": {"mean_charges_e": {"Ni": 1.36, "Cr": 1.88, "O": -1.23}, "mean_basin_volumes_Å3": {"Ni": 8.3, "Cr": 7.6, "O": 11.0}}, "structure": {"cell": {"a": 9.925, "c": 13.615}, "sites": [["Ni", "3a", 0, 0, 0.005], ["Cr", "3a", 0, 0, 0.2002], ["Cr", "3a", 0, 0, 0.5073], ["Cr", "3a", 0, 0, 0.7028], ["Cr", "9b", -0.0004, 0.4996, 0.5078], ["Cr", "9b", 0.0005, 0.5001, 0.0076], ["Cr", "9b", 0.002, 0.5013, 0.7027], ["Cr", "9b", 0.1663, 0.8323, 0.5366], ["O", "9b", 0.0029, 0.1567, 0.1071], ["O", "9b", 0.0005, 0.653, 0.1049], ["O", "9b", 0.0015, 0.3475, 0.6054], ["O", "9b", 0.0133, 0.1808, 0.4384], ["O", "9b", 0.0135, 0.8288, 0.938], ["O", "9b", 0.1529, 0.1529, 0.605], ["O", "9b", 0.1672, 0.4862, 0.4387], ["O", "9b", 0.1681, 0.6808, 0.9385]], "relaxed_in": "r²SCAN+U (U = 2.4 eV on Ni and 1 eV on Cr)", "starting_structure": "a calculated one from the Open Quantum Materials Database"}, "ground_state": {"method": "r²SCAN+U", "program": "our DFT code", "energy_above_hull_meV_per_atom": 12, "magnetic_order": "ferrimagnetic"}, "notes_on_the_results": {"notes": ["The remaining notes are on the crystal's structure and ground state.", "The ground state's Fermi level lies less than 0.1 eV below a gap of about 2.7 eV, with 1 hole between them for every 40 atoms. A functional without exact exchange, or a high symmetry, can spread out a carrier that the real crystal traps.", "The crystal comes out as a metal with its U, which suits insulators: a U favours moments, and an order of charges or orbitals that would open a gap can be missed."]}, "run_times": {"this_property": ["Our DFT code, r²SCAN+U single point with Bader charges (40 atoms, 250 k-points, spin-polarised): 3.6 min on 16 vCPUs (AMD EPYC)."]}}